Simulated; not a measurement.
{"formula": "Mg2Cd3TeS4", "space_group": "I-4m2", "property": "point defect", "of": {"defect": "In on Cd's site", "site": ["Cd", "4e", 0, 0, 0.1875]}, "method": {"name": "r²SCAN+rVV10 supercell at one k-point, searched from several starting structures in PBEsol, corrected for its size, and set against HSE06's band edges", "program": "VASP 6.6.1, with our DFT code for the band edges and the permittivity, and pydefect 0.10.1 for the correction"}, "notes": ["Charges from +1 to −1 were calculated, in a supercell of 90 atoms whose images lie 12.6 Å apart. There, at one mean-value k-point, away from Γ, VASP relaxed 13 defect structures with PBEsol, and then, with r²SCAN+rVV10, the best at each charge that the defect held. A relaxation stops, often at its first step in the second functional, once it is predicted to gain under 4 meV more in the first or 8 meV in the second, and that gain is counted. One that runs out of steps may have up to 50 meV left. The size correction (after Kumagai and Oba) uses a static permittivity of 8.2 to 8.3 by axis. Of two sites it is on the one that is lowest at a charge of +1, by 0.10 eV in PBEsol. Its other charges were started only there, and on another site its levels may differ.", "Only the nearest neighbours are listed, so longer bonds may be left out.", "The remaining notes are on the crystal's structure and ground state.", "The gap in r²SCAN+rVV10 is typically 20 to 30% too narrow, by our tests."], "caution": "Some of these results are doubtful; see the notes after them.", "structure": {"cell": {"a": 4.211, "c": 28.906}, "sites": [["Mg", "4e", 0, 0, 0.4066], ["Cd", "2a", 0, 0, 0], ["Cd", "4e", 0, 0, 0.1875], ["Te", "2c", 0, 0.5, 0.25], ["S", "4f", 0, 0.5, 0.0495], ["S", "4f", 0, 0.5, 0.6375]], "relaxed_in": "r²SCAN+rVV10", "starting_structure": "a calculated one, made by putting other elements into a structure from the Materials Project or the Crystallography Open Database and relaxing it with the learned potential PET-OMat"}, "values": {"host_band_gap_eV": 1.77, "stable_charges": [1, 0], "further_charges_may_be_stable": true, "transition_levels": [{"charges": "+1/0", "above_valence_band_eV": null, "below_conduction_band_eV": null}], "formation_energy_with_fermi_level_at_valence_band_top_eV": {"+1": -0.8, "0": null, "-1": 2.62}, "formation_energy_with_fermi_level_in_mid_gap_eV": 0.08, "growth_for_these_energies": {"favours_the_defect": "most", "chemical_potentials_from_elements_at_0_K_eV": {"In": -0.08, "Cd": -0.24}, "in_equilibrium_with": ["the phases into which the crystal would decompose, in its place", "solid CdTe from the Materials Project", "solid InTe (structure by analogy)"]}, "unpaired_electrons": {"+1": 0, "0": 1}}, "ground_state": {"method": "r²SCAN+rVV10", "program": "our DFT code", "energy_above_hull_meV_per_atom": 51, "magnetic_order": "none"}, "notes_on_the_results": {"notes": ["Aligned by the mean electrostatic potential, HSE06's valence-band top lies 0.26 eV below r²SCAN+rVV10's, and its conduction-band bottom 0.18 eV above r²SCAN+rVV10's, whose gap is 1.32 eV with the supercell's settings. These values leave out spin–orbit coupling, which narrows the ground state's gap by 0.09 eV. Unless it is said below, a deep level stays put while those edges move, so its depth changes by that edge's shift.", "It isn't known whether the defect can turn negative.", "At a charge of +1, it has 2 S at 2.51 Å and 2 Te at 2.70 to 2.75 Å, where Cd had 2 S at 2.55 Å and 2 Te at 2.77 Å. At a charge of 0 the defect has the localised electron. 36% of its orbital is on one In, with 26% in all on two S and 18% in all on two Te nearby. The In's 2 bonds to S, of 2.51 Å, lengthen by 0.14 Å, and its 2 bonds to Te, of 2.70 to 2.75 Å, lengthen by between 0.13 and 0.19 Å. The In moves 0.22 Å relative to those neighbours.", "At a charge of −1 it or the atoms near it can rearrange, but the best such structure that was found misses being stable by 0.11 eV where it comes nearest: it has 2 S at 2.76 Å, 2 Te at 3.06 to 3.17 Å, 2 Mg at 3.31 Å and 1 Cd at 3.33 Å, where Cd had 2 S at 2.55 Å and 2 Te at 2.77 Å, and lies 1.0 Å off the site.", "These energies put the crystal 51 meV per atom above its competing phases of other formulas, so it is taken as level with them, which narrows the chemical potentials' range or fixes them.", "The following capture's numbers are only for information, and aren't settled, since the energy of one of its two charges isn't. At a charge of 0 the defect can capture a hole from the valence-band top, which frees 1.54 eV. The atoms then move, by 4.9 amu^½ Å in mass-weighted distance, and give 0.60 eV to phonons, so the emission peaks at 0.95 eV. Of that relaxation, 0.10 eV is the correction for the cell's size, mostly for the ions' polarisation beyond it. The motion and its forces are only those within the cell. By the forces that set off that motion, the phonons' mean energy is 26 meV, and so the Huang–Rhys factor is 23. That makes the band 0.29 eV wide at half its height in the cold, and 0.43 eV at 300 K. The two states' parabolas cross 0.38 eV up, which is the classical barrier to capture without light. Any error in HSE06's gap passes into these energies.", "At a charge of 0 the electron is loosely trapped. In our tests such ones came out up to 1.1 eV deeper than in HSE06, so that charge's energy and levels aren't settled.", "These numbers aren't settled, and are only for information. With the Fermi level at the valence-band top, the formation energy came out at 0.74 eV at a charge of 0. A localised carrier's energy is from an orbital of the distorted cell without it, and moves with its band edge from r²SCAN to HSE06. Counted from the valence-band top, the runs put the level (+1/0) at 1.54 eV.", "With the Fermi level less than 0.80 eV above the valence-band top its energy is below zero, so it would form until it had pushed the Fermi level back. No growth is in equilibrium with so unstable a crystal. Its own atoms' chemical potentials are on average 0.05 eV higher than those that are used, and one element's may be many times that, which would shift the formation energies, but not the levels."], "on_the_method": {"known_error": "Twenty donors' levels were 0.15 eV from measured ones on average, but the seven deeper than 0.1 eV were 0.4 off and the worst 1.4; formation energies were 0.5 eV off for Schottky and Frenkel pairs, nearly all in halides, and a like calculation of neutral oxygen vacancies was 0.8 eV off."}}, "run_times": {"this_property": ["Our DFT code, r²SCAN single point, 2 runs (10 atoms): 8 s (49 k-points) and 33 s (243 k-points) on 4 vCPUs (Intel Xeon).", "Our DFT code, r²SCAN single point with band energies, 2 runs (10 atoms, 49 k-points): 5 s (bands at 8 k-points) and 15 s (bands at 34 k-points) on 4 vCPUs (AMD EPYC).", "Our DFT code, HSE06 single point with band energies (10 atoms, 81 k-points, bands at 1 k-point): 97 s on 16 vCPUs (AMD EPYC).", "Our DFT code, r²SCAN single point with band energies (10 atoms, 81 k-points, bands at 4 k-points): 11 s on 4 vCPUs (AMD EPYC).", "Our DFT code, r²SCAN DFPT Γ-point phonons, permittivity and Born charges with their ground state (10 atoms, 81 k-points, 200-point k-mesh for the density and further k-points of its own for the field's response): 67 s on 16 vCPUs (AMD EPYC).", "pydefect, finite-size charge corrections, 18 runs: 2 to 5 s each on 4 vCPUs (AMD EPYC), summing to 52 s.", "Its runs, timed or not, include those on the perfect crystal, and any on an element, but not those behind its hull of competing phases."]}}